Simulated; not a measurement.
{"material": "amorphous Sc₀.₇Ti₀.₃O₁.₆₅ on 4H-SiC", "family": "amorphous insulators on GaN and silicon carbide", "design": {"channel": "4H-SiC", "host": "Sc", "guest": "Ti", "share": 0.3, "nitrogen": 0}, "what": "one cell of amorphous Sc₀.₇Ti₀.₃O₁.₆₅", "formula": "Sc28Ti12O66", "method": "Quenched from the melt with the learned potential PET-MAD, which also gave the vibrations, and relaxed with its cell in r²SCAN (our DFT code). The gap with vibrations is from one snapshot, so its difference from the gap at rest is noisy. A gap is at Γ. It passes over one filled level for every 20 anions, and up to as many empty ones that are spread over fewer than ten atoms. The optical permittivity is from r²SCAN in VASP.", "check_against_measurements": {"summary": "Barriers for holes were compared with 18 photoemission values from three groups, mostly of simple oxides on GaN. A change of insulator within one group's values was 0.63 eV off, against 1.03 eV for predicting no change, but among the metal oxides alone it was hardly better than predicting no change. Barriers for electrons failed the same check (1.6 eV off, no better than no change), and oxynitrides, the interface's own dipole and the other properties are unchecked.", "properties": {"barrier for holes": {"bar": "missed, with an error in a change of 0.63 eV, where 0.5 was allowed and predicting no change gives 1.03", "least_change_taken_as_resolved": "0.65 eV"}}, "failed": {"barrier for electrons": "an error in a change of 1.63 eV, against a bar of 0.50 and 1.60 for predicting no change"}}, "known_limit": "Against 12 measured cases on GaN and SiC, ten of this method's conduction edges were within about 0.8 eV, as often high as low. MgO's was about 3 eV too low, and that of an oxide of Al and Ti 1.5 eV too high. So a change in the barrier for electrons between insulators was no better than predicting none.", "caveats": ["By our own rule, a cell is partly crystallised if its cations' strongest Bragg peak is over half a perfect crystal's. Glassy ones have 0.15 to 0.4 of it, and some lie between.", "The hybrid's gaps of these glasses can miss those of real films by about 2 eV either way. Silica's is 9.9 eV against a measured 8.9 (Afanas'ev and Stesmans, 2000), and MgO's barriers on GaN are 2.3 eV for holes and 0.1 for electrons, against a measured 1.2 and 2.8 (Supardan and colleagues, 2019)."], "quench_ps": 14.4, "partly_crystallised": false, "density_g_cm3": 3.72, "optical_permittivity_zz": 4.528, "gap_ev": {"r2scan": 3.729, "hse06": 4.867, "dielectric_dependent_pbe0": 5.349, "dielectric_dependent_pbe0_with_vibrations": 5.087}, "cations": {"Sc": {"anions_around": 6.214, "median_bond_angstrom": 2.136}, "Ti": {"anions_around": 5.583, "median_bond_angstrom": 1.921}}, "largest_force_left_ev_angstrom": 0.045, "structure_from_learned_potential": {"lattice_angstrom": [[10.907, 0.0, 0.0], [0.0, 10.907, 0.0], [0.0, 0.0, 10.907]], "sites_fractional": [["Ti", 0.885, 0.6323, 0.9604], ["Sc", 0.7546, 0.981, 0.8112], ["Sc", 0.7976, 0.689, 0.6694], ["Ti", 0.3734, 0.4202, 0.6574], ["O", 0.2881, 0.6443, 0.0731], ["Ti", 0.0153, 0.8616, 0.7257], ["Ti", 0.2616, 0.0263, 0.0661], ["Sc", 0.3546, 0.2482, 0.9264], ["O", 0.5161, 0.8264, 0.0671], ["O", 0.0752, 0.4543, 0.1321], ["O", 0.9298, 0.0177, 0.72], ["Ti", 0.2717, 0.0035, 0.6263], ["O", 0.6952, 0.8139, 0.7555], ["Ti", 0.7111, 0.6289, 0.4086], ["O", 0.2987, 0.5258, 0.3486], ["O", 0.1294, 0.6339, 0.5641], ["O", 0.2288, 0.3627, 0.5606], ["O", 0.2441, 0.4004, 0.9718], ["O", 0.2865, 0.8891, 0.9653], ["Sc", 0.6041, 0.2548, 0.6452], ["O", 0.6968, 0.101, 0.6923], ["Sc", 0.0913, 0.2764, 0.6489], ["O", 0.8276, 0.5538, 0.0863], ["O", 0.953, 0.427, 0.3558], ["O", 0.5009, 0.3423, 0.984], ["Ti", 0.4936, 0.3094, 0.1562], ["Sc", 0.1302, 0.4692, 0.4329], ["Sc", 0.9573, 0.5749, 0.2215], ["O", 0.8489, 0.7044, 0.3227], ["Sc", 0.29, 0.1903, 0.3312], ["Sc", 0.5756, 0.9991, 0.1042], ["O", 0.8642, 0.0609, 0.956], ["O", 0.7305, 0.3813, 0.6779], ["O", 0.7087, 0.2343, 0.4898], ["O", 0.0387, 0.9006, 0.8955], ["O", 0.4688, 0.4739, 0.1992], ["Sc", 0.4857, 0.7098, 0.6376], ["O", 0.8054, 0.7865, 0.9734], ["O", 0.1216, 0.9243, 0.1147], ["Sc", 0.4732, 0.4536, 0.3974], ["Sc", 0.2767, 0.697, 0.4334], ["O", 0.0958, 0.1189, 0.3212], ["O", 0.4185, 0.2859, 0.7559], ["O", 0.4834, 0.5256, 0.7636], ["Sc", 0.9211, 0.9008, 0.0643], ["Sc", 0.8014, 0.2066, 0.0616], ["O", 0.3676, 0.7698, 0.2918], ["Sc", 0.6723, 0.153, 0.3286], ["O", 0.7632, 0.5761, 0.8372], ["O", 0.9992, 0.4994, 0.9011], ["Sc", 0.0032, 0.2722, 0.2563], ["O", 0.9687, 0.6952, 0.7698], ["O", 0.1705, 0.1152, 0.6975], ["O", 0.9094, 0.8248, 0.587], ["O", 0.6659, 0.4719, 0.3942], ["Ti", 0.0778, 0.3706, 0.9823], ["Sc", 0.4094, 0.927, 0.3715], ["O", 0.9896, 0.2471, 0.0679], ["O", 0.1799, 0.3361, 0.3092], ["O", 0.3338, 0.2641, 0.1432], ["O", 0.1641, 0.8753, 0.662], ["O", 0.6179, 0.7169, 0.2929], ["O", 0.6197, 0.1866, 0.136], ["Sc", 0.8264, 0.3907, 0.5007], ["O", 0.4825, 0.2626, 0.3269], ["Sc", 0.9934, 0.7396, 0.4456], ["Sc", 0.7478, 0.877, 0.2981], ["O", 0.6432, 0.6961, 0.5484], ["O", 0.7525, 0.9609, 0.1396], ["O", 0.4175, 0.0724, 0.0011], ["O", 0.3233, 0.0702, 0.4781], ["O", 0.302, 0.0247, 0.2353], ["Sc", 0.2603, 0.4571, 0.1767], ["O", 0.0162, 0.2755, 0.8268], ["Sc", 0.6251, 0.7546, 0.9244], ["Sc", 0.4752, 0.6805, 0.1683], ["O", 0.4482, 0.7661, 0.8221], ["Sc", 0.0308, 0.0936, 0.871], ["O", 0.1495, 0.8557, 0.4106], ["Sc", 0.3537, 0.5914, 0.891], ["O", 0.3873, 0.8312, 0.5358], ["O", 0.5388, 0.5991, 0.9892], ["O", 0.4008, 0.5784, 0.5434], ["Sc", 0.866, 0.3969, 0.8004], ["O", 0.5642, 0.9879, 0.2946], ["O", 0.19, 0.1411, 0.9694], ["Ti", 0.1015, 0.9563, 0.2872], ["O", 0.7697, 0.0116, 0.4168], ["O", 0.8486, 0.5849, 0.5204], ["O", 0.6004, 0.9636, 0.9107], ["O", 0.0146, 0.7091, 0.0671], ["Ti", 0.0968, 0.5781, 0.7207], ["O", 0.3966, 0.009, 0.7405], ["O", 0.9465, 0.9048, 0.267], ["Sc", 0.6124, 0.4602, 0.8929], ["O", 0.9482, 0.2411, 0.5431], ["O", 0.4839, 0.3534, 0.547], ["Sc", 0.8322, 0.0963, 0.5612], ["O", 0.0934, 0.6294, 0.3327], ["O", 0.0008, 0.4509, 0.6602], ["O", 0.7569, 0.3331, 0.9339], ["Ti", 0.1711, 0.7576, 0.0069], ["O", 0.827, 0.2199, 0.2476], ["O", 0.2451, 0.5005, 0.7552], ["Ti", 0.4341, 0.93, 0.8778], ["O", 0.1878, 0.6879, 0.8615]]}, "structure_after_r2scan": {"lattice_angstrom": [[10.703, -0.057, 0.027], [-0.057, 10.886, 0.16], [0.027, 0.16, 11.074]], "sites_fractional": [["Ti", 0.8807, 0.629, 0.9566], ["Sc", 0.753, 0.9685, 0.8091], ["Sc", 0.7975, 0.6868, 0.6633], ["Ti", 0.3819, 0.4412, 0.6502], ["O", 0.2844, 0.6446, 0.0723], ["Ti", 0.0188, 0.8593, 0.7223], ["Ti", 0.2579, 0.0316, 0.0686], ["Sc", 0.3617, 0.2526, 0.9265], ["O", 0.5222, 0.8169, 0.0673], ["O", 0.0727, 0.4511, 0.1343], ["O", 0.9301, 0.0117, 0.7188], ["Ti", 0.2754, 0.0112, 0.6283], ["O", 0.6753, 0.8033, 0.7455], ["Ti", 0.7087, 0.6254, 0.409], ["O", 0.3031, 0.5315, 0.345], ["O", 0.1352, 0.6362, 0.5615], ["O", 0.2281, 0.3751, 0.5613], ["O", 0.2493, 0.4052, 0.9739], ["O", 0.2851, 0.892, 0.9764], ["Sc", 0.5979, 0.2471, 0.6484], ["O", 0.6949, 0.093, 0.6925], ["Sc", 0.0937, 0.2851, 0.6534], ["O", 0.8209, 0.5589, 0.0867], ["O", 0.9503, 0.4284, 0.3564], ["O", 0.5049, 0.3402, 0.9942], ["Ti", 0.4941, 0.3042, 0.1593], ["Sc", 0.1293, 0.4717, 0.4302], ["Sc", 0.9545, 0.5768, 0.2212], ["O", 0.8472, 0.6991, 0.3217], ["Sc", 0.2871, 0.1902, 0.3313], ["Sc", 0.5774, 0.9913, 0.1053], ["O", 0.8657, 0.057, 0.9501], ["O", 0.723, 0.3777, 0.6838], ["O", 0.7072, 0.2324, 0.4929], ["O", 0.046, 0.8961, 0.8912], ["O", 0.4695, 0.4681, 0.2002], ["Sc", 0.4985, 0.7225, 0.6435], ["O", 0.8044, 0.7896, 0.9528], ["O", 0.1049, 0.9429, 0.116], ["Sc", 0.4727, 0.4446, 0.3955], ["Sc", 0.2843, 0.6966, 0.4331], ["O", 0.0922, 0.1237, 0.3253], ["O", 0.4516, 0.3117, 0.7719], ["O", 0.4854, 0.5485, 0.7533], ["Sc", 0.9177, 0.8974, 0.0539], ["Sc", 0.8013, 0.2, 0.0612], ["O", 0.3707, 0.7736, 0.2901], ["Sc", 0.67, 0.1523, 0.3317], ["O", 0.7613, 0.5703, 0.8369], ["O", 0.9952, 0.4971, 0.9069], ["Sc", 0.0014, 0.2786, 0.2545], ["O", 0.9688, 0.6928, 0.7663], ["O", 0.1712, 0.1197, 0.6991], ["O", 0.9135, 0.823, 0.5845], ["O", 0.663, 0.466, 0.4005], ["Ti", 0.0785, 0.3687, 0.9841], ["Sc", 0.4057, 0.9282, 0.3725], ["O", 0.9908, 0.245, 0.071], ["O", 0.1826, 0.3405, 0.3127], ["O", 0.3303, 0.2608, 0.1465], ["O", 0.171, 0.8781, 0.6599], ["O", 0.6155, 0.7076, 0.291], ["O", 0.6187, 0.178, 0.1382], ["Sc", 0.8231, 0.3893, 0.5048], ["O", 0.4841, 0.2555, 0.329], ["Sc", 0.9964, 0.7526, 0.4347], ["Sc", 0.7461, 0.8758, 0.306], ["O", 0.6489, 0.7095, 0.5379], ["O", 0.7603, 0.9535, 0.1424], ["O", 0.4198, 0.0734, 0.0028], ["O", 0.3246, 0.0737, 0.4791], ["O", 0.297, 0.0257, 0.2362], ["Sc", 0.2613, 0.4577, 0.1765], ["O", 0.0183, 0.2761, 0.8308], ["Sc", 0.6162, 0.7437, 0.9217], ["Sc", 0.4716, 0.676, 0.1724], ["O", 0.4394, 0.7737, 0.8267], ["Sc", 0.0348, 0.0903, 0.8636], ["O", 0.1647, 0.8598, 0.4069], ["Sc", 0.3507, 0.5879, 0.8928], ["O", 0.3937, 0.8314, 0.5348], ["O", 0.5291, 0.5875, 0.9789], ["O", 0.4124, 0.5781, 0.5395], ["Sc", 0.8641, 0.3947, 0.8031], ["O", 0.5665, 0.9801, 0.2922], ["O", 0.1927, 0.1457, 0.9634], ["Ti", 0.1032, 0.9629, 0.2893], ["O", 0.7659, 0.0126, 0.42], ["O", 0.8437, 0.5792, 0.5236], ["O", 0.6004, 0.9612, 0.9114], ["O", 0.0107, 0.7125, 0.0647], ["Ti", 0.1, 0.5803, 0.715], ["O", 0.4014, 0.0208, 0.7417], ["O", 0.9495, 0.8972, 0.2998], ["Sc", 0.6025, 0.4452, 0.8748], ["O", 0.9489, 0.2446, 0.5517], ["O", 0.4719, 0.3436, 0.5478], ["Sc", 0.8312, 0.0952, 0.5617], ["O", 0.0918, 0.6332, 0.3315], ["O", 0.9983, 0.4549, 0.6653], ["O", 0.7541, 0.3253, 0.9334], ["Ti", 0.1689, 0.7574, 0.9991], ["O", 0.824, 0.2218, 0.2465], ["O", 0.2463, 0.4958, 0.7555], ["Ti", 0.4324, 0.9345, 0.879], ["O", 0.1875, 0.6862, 0.8592]]}, "run_times": ["r²SCAN and HSE06 on the channel's crystal in our DFT code (8 atoms): 8 s on 16 vCPUs (Intel Xeon).", "melt, quench and vibrations of the glass with PET-MAD, 6 runs (106 atoms): 1,505 to 1,633 s each on 4 vCPUs (AMD EPYC).", "r²SCAN relaxation of the glass in our DFT code, 6 runs (106 atoms): 183 to 1,069 s each on 16 vCPUs (Intel Xeon).", "levels of the glass in our DFT code, once with HSE06 and twice with dielectric-dependent PBE0, 6 runs (106 atoms): 394 to 716 s each on 16 vCPUs (Intel Xeon).", "melt and quench of the insulator on the channel with PET-MAD, 10 runs (278 atoms): 674 to 1,589 s each on 16 vCPUs (AMD EPYC, Intel Xeon).", "r²SCAN relaxation of the stack in our DFT code, 10 runs (374 atoms): 216 to 504 s each on 16 vCPUs (Intel Xeon)."]}